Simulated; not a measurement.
{"formula": "MgAuGa", "space_group": "P-62m", "property": "electron–phonon coupling and superconductivity", "method": {"name": "An attempt at harmonic phonons and their coupling to the electrons by linear response in r²SCAN, without spin–orbit coupling", "program": "dft", "known_error": "In our tests, several metals that have been made had an imaginary phonon in PBEsol, and of the 48 that didn't, three had one in r²SCAN."}, "structure": {"cell": {"a": 7.362, "c": 3.391}, "sites": [["Mg", "3f", 0.3824, 0, 0], ["Au", "1a", 0, 0, 0], ["Au", "2d", "1/3", "2/3", 0.5], ["Ga", "3g", 0.7177, 0, 0.5]], "relaxed_in": "r²SCAN", "starting_structure": "a measured one from the Crystallography Open Database"}, "values": {"electron_phonon_coupling_lambda": null, "superconducting_temperature_K": null}, "ground_state": {"method": "r²SCAN", "program": "dft", "energy_above_hull_meV_per_atom": 0, "magnetic_order": "none"}, "notes_on_the_results": {"notes": ["No value is given. In r²SCAN it has an imaginary harmonic phonon, of 0.5i meV at q = (0, 0, 0.5) in the reciprocal axes of the cell that is given, which is small enough to be an error of the meshes or the functional. In that phonon, Au has 52% of the atoms' mean square displacement and Mg 48%. That displacement is 52% along c and 48% in the plane of a and b. Of the mean square motion between Au and its nearest neighbours (Mg and Ga), nearly all is across the bonds. There were 2 runs, in which the phonons' mesh, the k-points and the Fermi surface's mesh stood for supercells of the following widths. At 14, 27 and 82 Å, a calculated phonon was imaginary, at 1.1i meV. At 14, 41 and 82 Å, a calculated phonon was imaginary, at 0.5i meV. Spin–orbit coupling is left out, which may matter with Au."]}, "run_times": {"this_property": ["r²SCAN single point, 2 runs (9 atoms): 8 s (63 k-points) and 19 s (735 k-points) on 4 vCPUs (AMD EPYC).", "r²SCAN relaxation (9 atoms, 275 k-points, 4 steps): 17 s on 4 vCPUs (AMD EPYC).", "r²SCAN DFPT electron–phonon coupling with its ground state, Boltzmann resistivity and Eliashberg equations, stopped early after an imaginary phonon, 2 runs (9 atoms, 16-point q-mesh): 14 min (128 k-points) and 26 min (432 k-points) on 60 vCPUs (AMD EPYC).", "Together these used 40 vCPU-hours."]}}